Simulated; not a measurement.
{"formula": "BaSe2S", "space_group": "Cc", "property": "band gap", "method": {"name": "HSE06, without phonons or spin–orbit coupling, but for the values that name the coupling", "program": "dft", "known_error": "In our tests on 150 semiconductors to which it gave 1 to 4 eV, HSE06 missed the measured gap by 0.3 eV on average, and was up to about 1 eV too narrow in ionic ones."}, "notes": ["Coordinates of k are in the reciprocal axes of the conventional cell."], "values": {"band_gap_eV": 2.56, "gap_type": "indirect", "valence_top_at": "zone-boundary point k = (0.5, 0.5, −0.5)", "conduction_bottom_at": "zone-boundary point k = (1, 0, 0)", "least_direct_gap_eV": 2.92, "least_direct_gap_at": "zone-boundary point k = (1, 0, 0)", "band_gap_with_spin_orbit_eV": 2.55}, "structure": {"cell": {"a": 11.148, "b": 5.793, "c": 8.351, "beta": 104.11}, "sites": [["Ba", "4a", 0, 0.1491, 0], ["Se", "4a", 0.1007, 0.3601, 0.6803], ["Se", "4a", 0.4052, 0.1466, 0.8197], ["S", "4a", 0.2477, 0.1629, 0.5893]], "relaxed_in": "r²SCAN+rVV10", "starting_structure": "a calculated one from the Alexandria database"}, "ground_state": {"method": "r²SCAN+rVV10", "program": "dft", "energy_above_hull_meV_per_atom": 178, "band_gap_eV": 1.9, "magnetic_order": "none"}, "notes_on_the_results": {"notes": ["The gap with spin–orbit coupling is HSE06's, less the 0.01 eV that the coupling takes from the gap in r²SCAN on this structure.", "The remaining notes are on the crystal's structure and ground state.", "Another structure of this formula, one from OQMD in space group P-42_1m, lies 126 meV per atom below the crystal."]}, "run_times": {"this_property": ["HSE06 single point with band energies (8 atoms, 45 k-points, bands at 5 k-points): 17 s on 16 vCPUs (Intel Xeon).", "r²SCAN single point, 2 runs (8 atoms): 14 s (45 k-points) and 18 s (180 k-points) on 4 vCPUs (Intel Xeon).", "r²SCAN single point with band energies, 2 runs (8 atoms, 45 k-points): 21 s (bands at 43 k-points) and 26 s (bands at 86 k-points) on 4 vCPUs (Intel Xeon).", "r²SCAN+SOC single point with band energies (8 atoms, 45 k-points, with a search for the band edges over many further k-points): 68 s on 16 vCPUs (Intel Xeon).", "Together these used 28 vCPU-minutes.", "Of these, the runs added for a study of the band edges with spin–orbit coupling (methods run: r²SCAN, r²SCAN+SOC) used 23 vCPU-minutes.", "A calculation may also rest on runs that weren't added for it."]}}